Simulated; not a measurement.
{"formula": "C15H18BrNO3", "space_group": "P2_1", "property": "Bader charges", "method": {"name": "r²SCAN+rVV10, with Bader's analysis of the density", "program": "our DFT code", "known_error": "In our tests on over 100 crystals, our DFT code's and VASP's mean charges of an element differed by 0.01 e in the median, and by about 0.3 e at most, in perchlorates, where our DFT code's match a calculation with all the electrons."}, "notes": ["Sites are numbered by element in the order of the structure's list, and are given only where an element's atoms differ by 0.05 e or more.", "A Bader charge is not an oxidation state: in a salt it's usually smaller, and in an alloy it also counts how the atoms share the space.", "Our own script averages the atoms' charges, and gives any maximum of the density on a bond between two like atoms of a non-metal or metalloid to those atoms.", "The remaining notes are on the crystal's structure and ground state.", "In a crystal of molecules, the gap in r²SCAN+rVV10 was typically 35 to 45% narrower than by G₀W₀ in our tests."], "values": {"mean_charges_e": {"C": 0.05, "H": 0.06, "O": -0.72, "N": 0.42, "Br": -0.1}, "charges_of_unlike_sites_e": {"C1": 0.02, "C2": 0.02, "C3": 0.01, "C4": 0.03, "C5": 0.03, "C6": 0.03, "C7": -0.03, "C8": 0.0, "C9": 0.04, "C10": -0.01, "C11": -0.13, "C12": -0.04, "C13": 0.01, "C14": 0.54, "C15": 0.24, "H1": -0.01, "H2": 0.0, "H3": 0.02, "H4": 0.06, "H5": 0.01, "H6": 0.0, "H7": 0.0, "H8": 0.07, "H9": 0.0, "H10": 0.0, "H11": 0.03, "H12": 0.05, "H13": -0.02, "H14": 0.05, "H15": 0.08, "H16": 0.07, "H17": 0.61, "H18": 0.08, "O1": -0.48, "O2": -0.53, "O3": -1.17}, "mean_basin_volumes_Å3": {"C": 9.1, "H": 6.4, "O": 15.8, "N": 6.7, "Br": 37.3}}, "structure": {"cell": {"a": 7.289, "b": 6.233, "c": 15.733, "beta": 100.61}, "sites": [["C", "2a", 0.1008, -0.0027, 0.2417], ["C", "2a", 0.0782, 0.3913, 0.94], ["C", "2a", 0.1337, 0.8862, 0.0908], ["C", "2a", 0.1089, 0.5, 0.7884], ["C", "2a", 0.1821, 0.8327, 0.1871], ["C", "2a", 0.1631, 0.5499, 0.8847], ["C", "2a", 0.1787, 0.7708, 0.5903], ["C", "2a", 0.1929, 0.7312, 0.5047], ["C", "2a", 0.2221, 0.6658, 0.7473], ["C", "2a", 0.2395, 0.6211, 0.6553], ["C", "2a", 0.2697, 0.5383, 0.4847], ["C", "2a", 0.3156, 0.4282, 0.6326], ["C", "2a", 0.3312, 0.3853, 0.5476], ["C", "2a", 0.3748, 0.5598, 0.897], ["C", "2a", 0.4099, 0.6696, 0.8111], ["H", "2a", 0.138, 0.9586, 0.3106], ["H", "2a", 0.1246, 0.6745, 0.1975], ["H", "2a", 0.1145, 0.4335, 1.0085], ["H", "2a", 0.119, 0.9215, 0.6065], ["H", "2a", 0.1125, 0.7123, 0.8957], ["H", "2a", 0.157, 0.157, 0.2326], ["H", "2a", 0.136, 0.2311, 0.9328], ["H", "2a", 0.1447, 0.8491, 0.455], ["H", "2a", 0.1918, 0.0439, 0.0795], ["H", "2a", 0.1625, 0.3391, 0.7778], ["H", "2a", 0.1985, 0.7696, 0.0538], ["H", "2a", 0.1556, 0.8223, 0.7507], ["H", "2a", 0.333, 0.8166, 0.208], ["H", "2a", 0.3644, 0.3082, 0.6817], ["H", "2a", 0.3903, 0.2354, 0.5307], ["H", "2a", 0.432, 0.3976, 0.897], ["H", "2a", 0.4709, 0.0692, 0.9881], ["H", "2a", 0.5227, 0.5924, 0.7862], ["O", "2a", 0.3507, 0.4159, 0.1539], ["O", "2a", 0.369, 0.0289, 0.8466], ["O", "2a", 0.4628, 0.6718, 0.9714], ["N", "2a", 0.4809, 0.8895, 0.8343], ["Br", "2a", 0.2914, 0.4799, 0.3682]], "relaxed_in": "r²SCAN+rVV10", "starting_structure": "a measured one from the Crystallography Open Database"}, "ground_state": {"method": "r²SCAN+rVV10", "program": "our DFT code", "energy_above_hull_meV_per_atom": 267, "magnetic_order": "none"}, "notes_on_the_results": {"notes": ["The basins leave out 2% of the cell, where the density is under 0.001 electrons per bohr³.", "The remaining notes are on the crystal's structure and ground state.", "Its volume ends 6% smaller than in the measured structure from which it began. The calculation leaves out thermal and zero-point expansion."]}, "run_times": {"this_property": ["Our DFT code, r²SCAN+rVV10 single point with Bader charges (76 atoms, 60 k-points): 45 s on 16 vCPUs (AMD EPYC)."]}}